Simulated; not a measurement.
{"film": "amorphous In₂O₃", "defect": "one added H", "series": "Added H atoms in amorphous In₂O₃, from site to site", "method": "Plane-wave PAW DFT in our DFT code, at the one k-point (¼, ¼, ¼) and at the film's own fixed lattice. r²SCAN found the structures, with the middle of a smooth cutoff at 330 eV in the searches and then at 540 eV. HSE06, DD-PBE0 and HISS are single points at those structures, at 510 eV. DD-PBE0 has 1/ε∞ = 0.243 of exact exchange, by the film's calculated ε∞, and HISS is a double range-separated hybrid. An even number of electrons was relaxed without spin, and then tested for a lower magnetic state in r²SCAN, but in the hybrids only at saddles with a narrow gap. \"HSE06, relaxed\" is no single point, but has each structure converged again in HSE06. At each charge DFT relaxed starting structures about the site, and for a full shell that stayed there a learned potential proposed more. The lowest form at the site was taken, which needn't be the lowest in the cell. Where hops were searched, it then settled, step by step, into any lower minimum that it reaches with its electrons kept, either over less than 0.2 eV or, if that minimum is no hop away, by a way no higher than its lowest hop. Values are for the settled form unless they say otherwise. H was searched throughout one sphere, of radius 3.5 Å about an O, so its forms lie at different places. At +1 it's a hydroxyl. At −1 it was searched as H⁻ on metal, and separately as a hydroxyl beside two electrons that metals trap within 4.2 Å of the H, and a level takes the lower of those in each method unless it says otherwise. That second search mostly began by drawing two metals together as the O between them made way. It had no learned potential, hops or settling, so how fast its form arises is unknown, and charge 0 wasn't started from it. A formation energy has the Fermi level at the conduction edge, counts O from ½O₂ and H from ½H₂ at rest, and has Kumagai and Oba's correction for a charge's images. A level (q/q′) is the Fermi level at which those charges tie. Levels are counted from the same method's conduction edge in the perfect cell, with its atoms at rest, so a negative one is in the gap and a positive one in the band. That edge is at Γ, from a 2×2×2 mesh. Electrons that spread over more than a quarter of the atoms are the band's, and give no value. Atoms' shares and charges, lengths and harmonic wavenumbers are r²SCAN's. A free energy adds the ideal gas and three modes for each atom that comes or goes, and no other change in the film's vibrations or edges. To see whether the glass itself had relaxed, each full shell's form was undone, with any missing O put back in the best of up to 25 holes. A form one hop away wasn't, and may include such a gain. It's the end of one of the lowest few hops, and others may end lower. In, Ga and Zn count as bonded to O within 2.65, 2.35 and 2.5 Å, and to H within 2.45, 2.2 and 2.25. A bond to O is broken or made if it passes that by 0.15 Å on both sides. Coordinates are in Å from the O, the vacant site, the H or the middle of two H.", "film's_making": "The film is modelled by 7 cubic, periodic and stoichiometric cells of 180 atoms, with no surface and no hydrogen of their own. A learned potential cooled each from a melt, at 30 K/ps from 1,900 to 700 K, at no pressure. Most compositions were cooled more slowly, but those like this one then tend to crystallise. 5 more of this film's cells were dropped for beginning to crystallise. r²SCAN relaxed the cells to zero pressure, though a cube keeps a shear stress of about 1 GPa, and aged them: it put a vacancy (neutral, and +2) or a proton at each O, or a hydride beside each metal atom, relaxed, undid that and relaxed again, and kept any form that was over 0.04 eV lower with no O–O or metal–metal bond. A wider search can still find lower ones. A sputtered or ALD film isn't made so, and its structure may differ.", "known_errors": "At 34 sites r²SCAN's search was repeated with twice the effort and another seed. Of their 60 forms, 49 kept their energy within 0.05 eV. Seven came out lower, by up to 0.4 eV (about 30% of r²SCAN's gap), and four higher, by up to 0.75. Forms in five compositions were relaxed again in cells eight times as large, in r²SCAN at the lower cutoff and with no new search. Some bare vacancies then gave their electrons to the band, and fell by 0.4 to 1.5 eV (30% of r²SCAN's gap or more), so the small cell can hold forms that a film wouldn't. They were all three neutral ones whose filled level lay within 0.3 eV of the conduction edge, three of 13 from there to 0.7, and seven of nine at +1 within 0.6, but none of 13 deeper forms. With electrons kept at the defect, 39 levels moved by 0.05 eV (root mean square; 4% of that gap), and 81 formation energies by 0.06, but 20 others, in which more than five atoms move over 0.5 Å, by 0.18 (15%). At the same structures, 16 r²SCAN levels differed in VASP by 0.04 eV, and 40 formation energies by 0.07 (root mean squares; 3 and 5% of the gap). From each method's conduction edge, 29 levels lay on average 0.57 eV higher in r²SCAN than in the RPA with G₀W₀'s edge, and 0.40 higher in HSE06 (19 and 14% of G₀W₀'s gap). DD-PBE0's and HISS's differed from the RPA's by 2 and 5% of it (root mean squares), though their gaps are 17% wider. Those tests were made before the hydroxyl was searched at −1. With about twice the starts its energy stayed within 0.05 eV at 17 of 24 sites, fell at six, by up to 0.3 eV (about 25% of r²SCAN's gap), and rose at one, by 0.4. A site then also starts from the whole cell's other minima, which lowered about one in eight, by a median of 0.3 eV and up to 1.2. Others may be missed by as much. In cells eight times as large, 20 forms with two electrons trapped beside one H were relaxed again too. Five of the nine whose filled level lay over r²SCAN's conduction edge or within 0.3 eV of it gave them to the band, but none of 11 deeper ones. With their electrons kept, their levels moved by 0.05 eV (root mean square; 3% of r²SCAN's gap). With the hydroxyl, 13 r²SCAN levels differed in VASP by 0.02 eV (2% of the gap), and 11 lay on average 0.57 eV over the RPA's, HSE06's 0.36 over, DD-PBE0's 0.04 under and HISS's 0.06 over (19, 12, 1 and 2% of G₀W₀'s gap). The correction for images puts its whole charge at the H, which by a model of two point charges lowers its level by about 0.02 eV.", "lab_check": "We found no measured thermodynamic level or formation energy of this defect in an amorphous film, so those and their trends with composition are unchecked. r²SCAN and HSE06 make H a shallow donor in crystalline ZnO, In₂O₃ and β-Ga₂O₃, as H or muonium is observed to be, while DD-PBE0 and HISS put its (+1/−1) level 0.3 eV under β-Ga₂O₃'s conduction edge. In dense amorphous InGaZnO₄ each method makes the lowest H⁺ stabler than the lowest H⁻ up to the conduction edge, in all eight cells, and in HSE06 no neutral atom was stable at any of 58 sites, as measured carriers and muons imply. A hydroxyl beside two trapped electrons, which was searched after that check, is stabler than the cell's lowest H⁺ at the edge in one of them in DD-PBE0 and HISS, and in none in r²SCAN or HSE06. With no bar set, H⁻'s filled level there (at the 50 or so sites where it stood out from the valence band) was on average 27% shallower in HSE06 than a measured state that grows with H but may be OH's, and 3 to 6% deeper in HISS and DD-PBE0. Five of hydrogen's harmonic wavenumbers in crystalline ZnO and In₂O₃ were 5.3% from measured ones in r²SCAN (root mean square, with the stretches' anharmonicity taken out), which just misses our bar of 5%. HSE06's gap of amorphous InGaZnO₄ is 21% under measured ones, and DD-PBE0's and HISS's are 8 to 9% over.", "cell": {"atoms": "In72 O108", "side_Å": 13.46, "film's_density_g/cm³": 6.77}, "site": "cell 1, site 159, an O that was chosen at random, apart from its cell's others", "cell's_gap_eV": {"r²SCAN": 1.18, "HSE06": 2.13, "DD-PBE0": 2.75, "HISS": 3.08, "HSE06, relaxed": 2.22}, "calculated_static_permittivity_in_the_correction": 15.9, "charges": [{"charge": "+1", "starting_structures": "57, of which 3 went to another place or bonding", "hydrogen_is": "a hydroxyl", "hydrogen": [{"nearest_O_Å": 0.996, "next_O_Å": 1.8, "between_those_O_Å": 2.77, "nearest_O's_metals": "In at 2.25 Å (5 O), In at 2.30 Å (6 O), In at 2.35 Å (6 O)", "Bader_charge_e": 0.61}], "from_the_chosen_site_Å": 2.94, "film's_change": {"furthest_move": "O by 0.97 Å", "move_over_0.5_Å": "3 O", "bonds_made": "1 In–O"}, "atoms_within_3.5_Å_xyz": "H 0.00 0.00 0.00; O -0.71 0.03 0.70; O 1.49 -0.45 -0.91; In 0.66 0.15 2.49; In -1.96 -1.74 -0.08; O 0.26 1.95 -1.85; In 0.34 2.83 0.04; O 1.18 2.06 1.72; O -2.62 0.17 -1.44; O 1.56 -1.65 2.00; In -2.75 1.18 0.49; O -0.81 -2.51 -1.61; In 2.58 -1.89 0.19; In 0.91 -1.74 -2.53; In 2.15 1.13 -2.15", "H's_wavenumbers_cm⁻¹": [3140, 1130, 917], "formation_energy_eV": {"r²SCAN": -1.62, "HSE06": -1.46, "DD-PBE0": -1.19, "HISS": -1.06, "HSE06, relaxed": -1.4}, "of_which_the_images'_correction_in_r²SCAN_eV": 0.08, "to_add_for_a_free_energy_eV": {"for its H, against 0.05 bar of H₂": {"100 °C": 0.44}}}, {"charge": "0", "searched_without": "any start from the hydroxyl beside trapped electrons, which with one electron may be a form too, and the lowest", "starting_structures": "2, of which 2 gave electrons to the conduction band", "no_form": "r²SCAN found none here, and the hybrids weren't tried."}, {"charge": "−1", "searched_as": "H⁻ on metal", "starting_structures": "45, of which 18 gave electrons to the conduction band", "hydrogen_is": "H on metal", "hydrogen": [{"nearest_O_Å": 2.665, "its_metals": "In at 1.83 Å (4 O), In at 2.23 Å (5 O)", "Bader_charge_e": -0.45}], "from_the_chosen_site_Å": 2.54, "film's_change": {"furthest_move": "O by 0.78 Å", "move_over_0.5_Å": "1 O and 2 In", "bonds_broken": "3 In–O", "bonds_made": "2 In–O"}, "atoms_within_3.5_Å_xyz": "H 0.00 0.00 0.00; In -1.22 -1.05 0.88; In 1.71 0.22 1.41; O 1.82 -0.49 -1.88; O 0.02 -0.69 2.61; O 0.56 2.00 1.74; O 2.03 -1.71 0.66; O -2.56 -0.66 -0.85; In 1.04 -2.34 -1.09; O -0.60 -3.01 0.31; In -0.47 3.31 0.39", "H's_wavenumbers_cm⁻¹": [1419, 830, 589], "highest_filled_Kohn–Sham_level_with_over_8%_on_H,_where_near_or_over_the_valence_edge_eV": {"r²SCAN": -0.95, "HSE06": -1.72, "DD-PBE0": -2.34, "HISS": -2.53, "HSE06, relaxed": -1.8}, "formation_energy_eV": {"r²SCAN": 1.47, "HSE06": 1.35, "DD-PBE0": 1.07, "HISS": 0.92, "HSE06, relaxed": 1.31}, "of_which_the_images'_correction_in_r²SCAN_eV": 0.07, "to_add_for_a_free_energy_eV": {"for its H, against 0.05 bar of H₂": {"100 °C": 0.29}}}, {"charge": "−1", "searched_as": "a hydroxyl beside two trapped electrons", "starting_structures": "93, of which 68 gave electrons to the conduction band, 2 went to another place or bonding and 2 trapped their charge elsewhere in the film", "hydrogen_is": "a hydroxyl", "hydrogen": [{"nearest_O_Å": 0.992, "next_O_Å": 1.81, "between_those_O_Å": 2.76, "nearest_O's_metals": "In at 2.19 Å (5 O), In at 2.34 Å (6 O), In at 2.37 Å (6 O)", "Bader_charge_e": 0.62}], "trapped_electrons": {"of_the_highest_filled_level": "In with 4 O has 19% (and gains 0.52 e), In with 4 O has 15% (and gains 0.48 e)", "closest_of_those_metals": "In–In at 2.93 Å, against 3.37 in the perfect film"}, "from_the_chosen_site_Å": 2.78, "film's_change": {"furthest_move": "O by 2.01 Å", "move_over_0.5_Å": "2 O and 3 In", "bonds_broken": "5 In–O", "bonds_made": "6 In–O"}, "atoms_within_3.5_Å_xyz": "H 0.00 0.00 0.00; O -0.71 -0.05 0.69; O 1.49 -0.45 -0.94; In 0.43 -0.04 2.56; In -1.96 -1.88 -0.13; In -2.76 1.03 0.40; O -2.57 0.08 -1.55; O 1.45 -1.79 1.98; O 0.45 2.12 -2.34; In 2.61 -1.85 0.20; O -0.82 -2.61 -1.69; In 0.91 -1.78 -2.55; In 2.22 1.09 -2.17; O -1.75 2.91 0.43", "H's_wavenumbers_cm⁻¹": [3216, 1110, 844], "trapped_electrons'_Kohn–Sham_level_eV": {"r²SCAN": -0.01, "HSE06": -0.44, "DD-PBE0": -1.03, "HISS": -0.87, "HSE06, relaxed": -0.59}, "formation_energy_eV": {"r²SCAN": 0.54, "HSE06": 0.5, "DD-PBE0": 0.22, "HISS": 0.42, "HSE06, relaxed": 0.44}, "of_which_the_images'_correction_in_r²SCAN_eV": 0.02, "to_add_for_a_free_energy_eV": {"for its H, against 0.05 bar of H₂": {"100 °C": 0.44}}, "relaxed_at_+1,_in_r²SCAN_at_the_lower_cutoff": {"over_the_form_given_at_+1_eV": 0.78, "film's_furthest_atom_from_its_first_place_Å": 2.06}}], "level_(+1/−1)_from_the_conduction_edge_eV": {"r²SCAN": 1.08, "HSE06": 0.98, "DD-PBE0": 0.7, "HISS": 0.74, "HSE06, relaxed": 0.92}, "that_level_with_each_form_at_−1_eV": {"searched as H⁻ on metal": {"r²SCAN": 1.55, "HSE06": 1.4, "DD-PBE0": 1.13, "HISS": 0.99, "HSE06, relaxed": 1.36}, "searched as a hydroxyl beside two trapped electrons": {"r²SCAN": 1.08, "HSE06": 0.98, "DD-PBE0": 0.7, "HISS": 0.74, "HSE06, relaxed": 0.92}}, "stable_charge_at_the_conduction_edge,_before_any_hop": {"r²SCAN": "+1", "HSE06": "+1", "DD-PBE0": "+1", "HISS": "+1", "HSE06, relaxed": "+1"}, "those_methods_agree_on_it": true, "repeats": [{"method": "Exact exchange with RPA correlation in our DFT code, on r²SCAN's orbitals, with a screening cutoff of 200 eV and at the same k-point and structures. The program warns of so coarse a mesh, but in one InGaZnO₄ cell a 2×2×2 one moved a level and two barriers by under 0.01 eV (about 1% of a barrier). The gap and the edge are G₀W₀'s, on r²SCAN, with a 2×2×2 mesh and a screening cutoff of 100 eV, and the images' correction is r²SCAN's.", "cell's_gap_eV": 2.28, "level_(+1/−1)_with_the_first_form_at_−1,_from_the_conduction_edge_eV": 1.02}], "notes": ["In the second form at −1, in r²SCAN, the highest filled level lies over the conduction edge or within 0.3 eV of it, so in a larger cell the band may take its electrons.", "In the second form at −1, the film doesn't go back once the defect is undone, but in r²SCAN stays 0.98 eV over where it began."], "note_on_the_runs": "A run of rough relaxations has up to four, with the time of all and the steps of the longest.", "run_times": ["rough r²SCAN relaxations of a search, in our DFT code, 32 runs (180 to 181 atoms): 70 to 696 s each on 8 vCPUs (AMD EPYC, Intel Xeon).", "relaxations with a learned potential, and not DFT, 2 runs (181 atoms): 7 to 8 s each on one shared H100.", "r²SCAN relaxation and single point, in our DFT code, 6 runs (180 to 181 atoms): 233 to 521 s each on 8 vCPUs (AMD EPYC, Intel Xeon).", "single points in HSE06, DD-PBE0, HISS, with the search for lower states, in our DFT code, 3 runs (180 to 181 atoms): 41 to 48 s each on one H200.", "HSE06 relaxation and single point, in our DFT code, 3 runs (180 to 181 atoms): 22 to 24 s each on one H200.", "r²SCAN force constants by finite differences, in our DFT code, 3 runs (181 atoms): 275 to 915 s each on 8 vCPUs (AMD EPYC, Intel Xeon).", "the molecule H₂ in each method, in our DFT code (2 atoms): 69 s on one H200.", "rough r²SCAN relaxations of a search, in our DFT code, 26 runs (180 to 181 atoms): 222 to 3,446 s each on 4 vCPUs (AMD EPYC, Intel Xeon).", "single points in HSE06, DD-PBE0, HISS, with the search for lower states, in our DFT code (181 atoms): 47 s on one H100.", "HSE06 relaxation and single point, in our DFT code (181 atoms): 33 s on one H100.", "single point with r²SCAN, then GW, in our DFT code (180 atoms): 54 s on one H200.", "single point with r²SCAN, then the RPA, in our DFT code, 2 runs (181 atoms): 115 to 116 s each on one H200.", "rough r²SCAN relaxations of a search, in our DFT code (180 atoms): 10 s on one H200.", "r²SCAN relaxation and single point, in our DFT code (180 atoms): 13 s on one H200.", "single points in r²SCAN, HSE06, DD-PBE0, HISS, with the search for lower states, in our DFT code (180 atoms): 135 s on one H200.", "single points in HSE06, with the search for lower states, in our DFT code (180 atoms): 39 s on one H200."]}